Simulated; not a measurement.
{"formula": "Ba2Zn2Sn3", "space_group": "Cmcm", "property": "relaxed structure and formation energy", "method": {"name": "r²SCAN", "program": "dft", "known_error": "On alloys and other crystals with few anions or none in our tests, it missed measured formation enthalpies by 0.05 eV per atom and volumes by 1.5% on average. Its competing phases and elements may have used any of our builds. Put on one zero, their energies agreed within 0.13 meV per atom in nine of ten, but about one magnetic run in fifty ended in another state."}, "notes": ["The values with spin–orbit coupling rest on a further run, with no atom moved. All the others leave it out.", "The hull is built from a list of measured and predicted phases of these elements, in the same method. Most of those were relaxed by a learned potential and then loosely by DFT, which in a few left the potential's cell as it was.", "The states at the Fermi level are averaged over about 0.1 eV.", "A label such as Ba1 counts that element's sites, in the structure's order.", "The formation energy is relative to bcc Ba, hcp Zn and grey Sn.", "Our list of phases has no other structure of this formula, so none was compared.", "r²SCAN puts grey tin, the reference for Sn, about 0.1 eV per atom too far below white tin, the metal (against the real difference in Mehl et al., arXiv:2010.07168). So a metal's formation energy can be about 0.1 eV too high for each Sn atom, as our fit to measured intermetallics also finds, with a wide scatter. That changes its energy above the hull only where elemental Sn is a competing phase."], "values": {"formation_energy_eV_per_atom": -0.499, "energy_above_hull_meV_per_atom": 94, "cohesive_energy_eV_per_atom": 2.9, "band_gap_eV": 0.0, "states_at_fermi_level_per_eV_per_atom": 0.36, "unenhanced_sommerfeld_coefficient_mJ_per_K2_per_mol_of_atoms": 0.84, "density_g_per_cm3": 6.15, "volume_Å3_per_atom": 29.39, "magnetic_order": "none", "formation_energy_with_spin_orbit_eV_per_atom": -0.501, "band_gap_with_spin_orbit_eV": 0.0, "states_at_fermi_level_with_spin_orbit_per_eV_per_atom": 0.35, "dimensions_of_bonding": 3, "is_polar": false, "nearest_neighbours_Å": {"Zn–Zn": 2.65, "Zn–Sn": 2.73, "Ba–Zn": 3.39, "Ba–Sn": 3.54}, "neighbours": {"Ba1": "9 Sn (4 at 3.54, 1 at 3.67 and 4 at 3.81 Å), 4 Zn at 4.16 Å and 5 Ba (2 at 4.22, 1 at 4.37 and 2 at 4.44 Å)", "Ba2": "6 Zn (2 at 3.39 and 4 at 3.61 Å), 8 Sn (2 at 3.56, 4 at 3.61 and 2 at 3.94 Å) and 3 Ba (1 at 4.37 and 2 at 4.44 Å)", "Zn": "1 Zn at 2.65 Å, 4 Sn (1 at 2.73, 1 at 3.04 and 2 at 3.05 Å) and 3 Ba (1 at 3.39 and 2 at 3.61 Å)", "Sn1": "6 Zn (2 at 3.04 and 4 at 3.05 Å) and 5 Ba (2 at 3.56, 1 at 3.67 and 2 at 3.94 Å)", "Sn2": "1 Zn at 2.73 Å, 2 Sn at 2.82 and 2.89 Å and 6 Ba (2 at 3.54, 2 at 3.61 and 2 at 3.81 Å)"}, "lowest_mixture_of_other_formulas": [{"formula": "Ba3Zn2Sn4", "space_group": "C2/m", "share_of_atoms": 0.643, "formation_energy_eV_per_atom": -0.663, "structure_is_from": "OQMD"}, {"formula": "BaZn2Sn2", "space_group": "P4/nmm", "share_of_atoms": 0.357, "formation_energy_eV_per_atom": -0.467, "structure_is_from": "the Materials Project"}], "energy_above_that_mixture_meV_per_atom": 94}, "structure": {"cell": {"a": 5.286, "b": 20.846, "c": 7.468}, "sites": [["Ba", "4c", 0, 0.0472, 0.25], ["Ba", "4c", 0, 0.8376, 0.25], ["Zn", "8f", 0, 0.3122, 0.5724], ["Sn", "4c", 0, 0.223, 0.25], ["Sn", "8f", 0, 0.4343, 0.0612]], "relaxed_in": "r²SCAN", "before_relaxation": {"source": "a guess, made by putting other elements into a known structure and scaling its cell", "space_group": "Cmcm", "cell": {"a": 5.101, "b": 21.333, "c": 7.763}, "sites": [["Ba", "4c", 0, 0.0484, 0.25], ["Ba", "4c", 0, 0.8425, 0.25], ["Zn", "8f", 0, 0.311, 0.557], ["Sn", "4c", 0, 0.2202, 0.25], ["Sn", "8f", 0, 0.4384, 0.0688]]}}, "notes_on_the_results": {"notes": ["DFT reaches this structure both by itself and after a learned potential has taken the relaxation's first steps. No distortion of lower symmetry was looked for, except any that an order of spins or orbitals brings, so the crystal may be unstable against one.", "No moments survive from a start with parallel spins."]}, "run_times": {"relaxation_and_ground_state": ["The learned potential PET-MAD, first guess at the structure, which DFT may not use (14 atoms): 14 s on 4 vCPUs (Intel Xeon).", "r²SCAN single point, 3 runs (14 atoms): from 18 s (120 k-points, light settings) to 29 s (36 k-points, spin-polarised) on 4 vCPUs (AMD EPYC), summing to 76 s.", "r²SCAN single point, 2 runs (14 atoms): 13 s (240 k-points) and 14 s (120 k-points, spin-polarised, light settings) on 16 vCPUs (AMD EPYC).", "r²SCAN relaxation, 2 runs (14 atoms): 14 s (36 k-points, 8 steps) and 24 s (135 k-points, 9 steps) on 16 vCPUs (AMD EPYC).", "r²SCAN single point with band energies (14 atoms, 144 k-points, bands at 123 k-points): 29 s on 16 vCPUs (AMD EPYC).", "r²SCAN single point with density of states (14 atoms, 48 k-points, 384-point k-mesh for the density of states): 16 s on 16 vCPUs (AMD EPYC).", "r²SCAN+SOC single point with density of states (14 atoms, 48 k-points, 384-point k-mesh for the density of states): 45 s on 16 vCPUs (AMD EPYC).", "Together these used 47 vCPU-minutes."]}}